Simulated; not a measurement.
{"material": "amorphous Ta₆₀Zr₄₀ oxide", "nominal_atomic_percent": {"O": 69.7, "Ta": 18.18, "Zr": 12.12}, "how_its_cells_were_made": "The learned potential PET-MAD-S 1.6 cooled 6 melts of about 99 atoms (starting temperature 4100 to 4500 K) at 91 to 99 K/ps, with its pressure corrected to DFT's, to 45% of their starting temperature, and then to 300 K in a few ps. VASP, in r²SCAN+rVV10 without spin, then relaxed each glass's atoms and volume at 0 K. Springs kept the hot anions from pairing. So fast a quench leaves more disorder than a real glass has, and the composition may really crystallise or unmix.", "cell": "Number 4 of 6. One cell's values scatter about the glass's.", "atoms_in_the_cell": {"O": 69, "Ta": 18, "Zr": 12}, "structure": {"method": "A learned potential's quench, last relaxed in r²SCAN+rVV10 by our DFT code.", "cubic_cell_side_angstrom": 10.934, "positions_angstrom": {"O": [[1.11, 4.0, 3.14], [3.59, 2.5, 1.51], [8.99, 7.23, 10.05], [1.17, 7.68, 5.58], [5.56, 5.45, 5.85], [5.18, 2.6, 10.55], [10.83, 6.34, 8.03], [6.13, 2.96, 6.87], [2.04, 9.59, 3.6], [10.11, 6.49, 4.16], [7.37, 6.6, 7.97], [10.16, 3.83, 10.43], [4.45, 1.12, 7.11], [1.97, 4.3, 9.04], [1.36, 7.28, 2.63], [7.21, 2.61, 4.59], [3.67, 3.17, 4.9], [3.51, 6.55, 1.55], [7.83, 4.0, 8.83], [8.74, 4.23, 3.34], [7.98, 4.68, 6.1], [1.78, 4.94, 0.58], [1.72, 1.94, 6.44], [10.21, 5.4, 1.45], [2.55, 7.51, 9.91], [6.76, 1.35, 8.92], [7.35, 6.23, 1.02], [4.81, 7.76, 7.38], [5.64, 0.03, 5.14], [5.13, 4.35, 8.58], [5.47, 7.48, 2.64], [2.71, 5.97, 7.11], [9.46, 9.54, 8.36], [8.11, 0.51, 3.03], [10.13, 2.29, 1.86], [10.49, 9.34, 4.0], [5.31, 1.45, 2.98], [4.26, 8.38, 5.09], [6.63, 10.13, 1.48], [0.57, 1.17, 8.57], [10.56, 3.48, 7.66], [9.29, 1.3, 10.1], [4.05, 10.79, 0.38], [4.45, 9.94, 2.94], [5.04, 8.0, 10.77], [10.92, 10.65, 6.25], [1.39, 0.08, 1.46], [4.89, 4.73, 0.62], [10.02, 10.42, 0.86], [9.07, 8.06, 6.1], [7.55, 6.59, 4.04], [2.62, 10.12, 6.41], [4.07, 10.01, 8.63], [1.85, 10.34, 9.76], [8.98, 1.42, 7.55], [9.17, 8.22, 2.18], [7.33, 9.15, 4.16], [10.49, 2.19, 4.94], [2.54, 8.79, 1.14], [7.27, 2.26, 1.24], [0.14, 7.8, 0.51], [5.91, 4.28, 2.98], [1.33, 2.46, 0.2], [3.32, 2.06, 9.11], [6.79, 9.88, 7.4], [2.08, 1.31, 3.71], [1.12, 4.5, 5.7], [7.61, 10.12, 10.18], [3.13, 6.3, 4.34]], "Ta": [[10.72, 1.5, 6.74], [1.88, 2.84, 4.68], [9.33, 2.96, 9.06], [5.44, 6.59, 1.03], [6.7, 4.95, 7.51], [9.14, 6.86, 0.89], [7.98, 10.73, 8.51], [1.12, 5.02, 7.61], [0.24, 3.75, 1.25], [6.34, 10.44, 3.27], [1.18, 9.45, 5.26], [8.89, 7.99, 4.28], [5.56, 2.98, 1.57], [1.85, 6.9, 0.56], [7.28, 4.78, 4.3], [5.26, 2.35, 8.55], [3.6, 9.29, 10.35], [4.1, 6.65, 6.05]], "Zr": [[4.87, 9.68, 6.68], [8.95, 2.25, 3.58], [3.28, 0.5, 2.18], [3.52, 8.01, 3.1], [1.02, 5.96, 4.15], [2.53, 0.51, 8.05], [5.36, 2.01, 5.26], [0.43, 0.61, 10.66], [0.39, 9.24, 2.06], [3.18, 3.51, 10.61], [8.14, 0.35, 0.83], [9.18, 7.58, 8.07]]}}, "density": {"method": "The volume that VASP's r²SCAN+rVV10 gave after the learned potential's quench.", "known_error": "It was 4% from the measured density (root mean square) in 45 oxide glasses and dense films.", "g_per_cm3": 6.93}, "thermal_conductivity": {"method": "Calculated by the harmonic theory of Allen and Feldman, in r²SCAN+rVV10 without spin, by our plane-wave PAW DFT code. That relaxed the cell's atoms again at its volume, to 0.003 eV/Å, and found its force constants by perturbation theory, at 500 eV and Γ. They were interpolated to 4×4×4 wavevectors, with the long-ranged forces of the Born charges. A mode's diffusivity sums its couplings to the others by the heat flux, and we gave that sum's delta function a Gaussian's standard deviation of 1.1 meV, which is four spacings of the lower half of the modes. The modes have Bose–Einstein statistics, and the structure is frozen at every temperature. Anharmonicity, the long free paths of sound waves, any electrons' heat and a film's interfaces are left out.", "known_error": "It usually reads low, and it failed its check on films. For about 55 bulk oxide glasses at room temperature, it gave a median 0.8 of the measured value, and 0.65 to 1.1 for eight in ten. About a quarter of those were measured as diffusivities, which we multiplied by our own heat capacities. For 19 oxide and nitride films the median was 0.8 too, but that range was 0.5 to 1.6, and it predicted the changes between one laboratory's films no better than assuming none. In–Zn and In–Ga–Zn oxides read 0.45 to 0.75, and no oxide of Hf or Zr could be checked. Other temperatures are nearly unchecked, and the cold values can be much lower still, as Si₃N₄'s was at 100 K.", "at_300_k_w_per_m_k": 0.797, "along_x_y_and_z_at_300_k_w_per_m_k": [0.767, 0.778, 0.846], "by_temperature_w_per_m_k": {"100 K": 0.394, "150 K": 0.546, "200 K": 0.657, "250 K": 0.738, "300 K": 0.797, "400 K": 0.872, "500 K": 0.915, "600 K": 0.941}}, "dielectric_response": {"method": "Perturbation theory in r²SCAN+rVV10 by our DFT code, on a shifted 2×2×2 mesh, with the ions' part from the harmonic modes at Γ. One soft mode can dominate that part in a cell.", "known_error": "These weren't themselves checked against measurements. In 356 oxide cells both constants were a median 2% above those of a method in VASP, whose static constant erred by about 25% against measured oxides. That one was 1.6 to 1.8 times too high for five of nine films with much La or Zr, and only 0.4 to 0.6 of the four highest measured constants, those of Nb₂O₅, SrTa₂O₆, LaLuO₃ and a bismuth borate.", "electronic_dielectric_constant": 4.46, "static_dielectric_constant": 19.3, "mean_born_charges_e": {"O": -2.52, "Ta": 6.06, "Zr": 5.38}}, "run_times": ["r²SCAN+rVV10 relaxation, perturbation theory with a field and Allen–Feldman sums in our DFT code (99 atoms): 532 s on 16 vCPUs (AMD EPYC)."]}